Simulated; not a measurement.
{"material": "TaPd₃ on CdZnTe₂(001)", "family": "metallic compounds on III–V and II–VI semiconductors", "design": {"semiconductor": "CdZnTe2", "face": "(001)", "contact": "TaPd3"}, "name": "TaPd₃ on CdZnTe₂(001)", "semiconductor": "CdZnTe2", "semiconductor_face": "(001)", "contact": "TaPd3", "contact_structure": "relaxed from COD 1523443", "contact_space_group": "I4/mmm", "spin": "none, so any magnetic order is left out", "terminating_element": null, "segregated_element": null, "method": "Periodic cells of alternating semiconductor and contact, each with two interfaces and its own orientation of the contact, which takes the strain. The learned potential PET-MAD chose each cell's endings and arrangement. Our DFT code then relaxed all but the semiconductor's middle in r²SCAN (PAW, 480 eV). A barrier joins r²SCAN's Fermi level to the bulk's HSE06 band edges through the electrostatic potential in that middle, with spin–orbit coupling in the valence edge. It and the interface energy are means of the cell's two interfaces. The interface energy is against the bulk semiconductor and the strained contact, whose strain energy is the learned potential's, at the chemical potentials given, which are in the middle of any range that is left free, and against the pure element for any added atoms. That with no reservoir has each cell at the potentials that favour it least, of those that the two crystals allow with the difference between the two mixed elements held as given. A relaxation has settled once its forces are under 0.12 eV/Å and the next step promises under 0.03 eV, or once they are under 0.35 eV/Å and two steps have gained under 0.03 eV.", "check_against_measurements": {"summary": "This method failed its comparison with measurements on such contacts. Against 47 published barriers of cleanly laid contacts on III–V crystals, nearly all pure metals and two on an antimony-covered face, it was 0.30 eV off (root mean square), and 0.19 eV too low on average. The difference between two contacts on one crystal was 0.22 eV off, which is worse than the 0.17 eV of predicting none, though the difference between two semiconductors under one metal did beat that. These compounds, the ordered alloys and interface energies are unchecked. So these values are this method's, and aren't known to be a real contact's.", "properties": {}}, "notes": ["with one cell, the barrier is that of the arrangement found, and another search could give a different one", "every interface is clean and at 0 K; the search lets the outer 3 to 4 Å of each crystal mix, which for a reactive metal can take up most or all of the contact, as that may be only 11 Å thick", "the search is short and can miss the lowest arrangement, and the barriers have no image lowering or band bending", "the k-mesh is shifted to leave out the zone's centre, so states at a band's very edge aren't sampled; a negative barrier means that the Fermi level lies in the band, and its size is rough", "VASP supplied the band edges' small steps from the k-mesh to the true extrema, and the spin–orbit shift", "the two mixed elements' chemical potentials differ as the energies of formation of CdTe and ZnTe do, or as nearly as the contact allows", "CdZnTe₂ is an ordered crystal, which stands for the alloy with equal parts", "a parent compound's calculated gap is 0.2 to 0.4 eV too narrow, so this crystal's is probably narrower than the real alloy's", "the comparison with measurements above has no II–VI crystal; in a separate one, electron barriers on ZnS, ZnTe and CdTe were nearly 0.4 eV too low"], "caution": "Some of these results are doubtful; see the notes after them.", "electron_barrier_eV": 0.89, "hole_barrier_eV": 0.59, "hse06_band_gap_eV": 1.48, "interface_energy_J_per_m2": 0.6, "interface_energy_with_no_reservoir_J_per_m2": 0.96, "values_are": "means over the cells", "cells_without_a_result": 0, "barrier_standard_error_eV": 0.19, "barrier_standard_error_is": "from the difference between a cell's two interfaces", "chemical_potentials_against_the_elements_eV": {"Cd": -0.56, "Zn": -0.56, "Te": -0.56, "Ta": -0.98, "Pd": -0.33}, "cells": [{"contact_face": "(001)", "contact_strains_percent": [2.6, 2.6], "area_angstrom2": 79.8, "formula": "Cd16Pd56Ta15Te33Zn17", "electron_barrier_eV": 0.89, "hole_barrier_eV": 0.59, "interface_energy_J_per_m2": 0.6, "rough_electron_barriers_at_the_semiconductors_upper_and_lower_faces_from_the_field_in_its_middle_eV": [0.7, 1.07], "k_mesh": [4, 4, 1], "largest_force_eV_per_angstrom": 0.037, "relaxation_settled": true, "thickest_mixed_layer_angstrom": 0.4, "contact_atoms": 71, "contact_atoms_over_3.6_angstrom_from_the_semiconductors": 46, "structure_from_the_learned_potential": {"lattice_angstrom": [[8.936, 0.0, 0.0], [0.0, 8.936, 0.0], [2.101, 0.068, 39.453]], "species": ["Pd", "Pd", "Ta", "Pd", "Pd", "Ta", "Ta", "Pd", "Ta", "Ta", "Pd", "Pd", "Pd", "Pd", "Pd", "Pd", "Pd", "Pd", "Pd", "Pd", "Zn", "Te", "Te", "Cd", "Pd", "Cd", "Cd", "Cd", "Te", "Te", "Te", "Te", "Zn", "Zn", "Zn", "Zn", "Te", "Te", "Te", "Te", "Cd", "Cd", "Cd", "Cd", "Te", "Te", "Te", "Te", "Zn", "Zn", "Zn", "Zn", "Te", "Te", "Te", "Te", "Cd", "Cd", "Cd", "Cd", "Te", "Te", "Te", "Te", "Zn", "Zn", "Zn", "Zn", "Te", "Te", "Te", "Te", "Cd", "Cd", "Cd", "Cd", "Te", "Te", "Te", "Te", "Zn", "Zn", "Te", "Te", "Te", "Zn", "Zn", "Pd", "Pd", "Pd", "Pd", "Pd", "Pd", "Pd", "Pd", "Pd", "Pd", "Pd", "Ta", "Ta", "Pd", "Pd", "Pd", "Pd", "Ta", "Ta", "Ta", "Pd", "Pd", "Pd", "Pd", "Pd", "Pd", "Pd", "Pd", "Pd", "Pd", "Pd", "Pd", "Pd", "Pd", "Pd", "Ta", "Ta", "Ta", "Ta", "Ta", "Pd", "Pd", "Pd", "Pd", "Pd", "Pd", "Pd", "Pd", "Pd", "Pd"], "cartesian_positions_angstrom": [[6.83, 8.854, -15.482], [3.276, 7.078, -15.457], [0.594, 7.971, -15.471], [1.477, 1.695, -15.445], [5.087, 3.497, -15.443], [5.939, 6.157, -15.46], [7.744, 2.616, -15.454], [8.605, 5.276, -15.43], [4.137, 0.818, -15.45], [2.374, 4.365, -15.431], [4.166, 5.282, -13.616], [8.644, 0.806, -13.604], [5.968, 1.73, -13.606], [7.728, 7.071, -13.598], [1.47, 6.203, -13.588], [5.037, 7.953, -13.585], [3.281, 2.586, -13.589], [2.365, 8.836, -13.58], [0.582, 3.469, -13.553], [6.848, 4.378, -13.489], [8.646, 5.322, -11.856], [6.833, 8.905, -11.777], [2.469, 4.463, -11.615], [1.543, 1.557, -11.491], [4.186, 0.735, -11.486], [5.9, 5.967, -11.436], [2.345, 7.542, -11.082], [6.512, 3.029, -11.036], [8.914, 6.688, -9.446], [8.795, 2.244, -9.333], [4.318, 2.288, -9.291], [4.421, 6.78, -9.215], [-0.046, 0.011, -7.881], [0.051, 4.513, -7.894], [4.521, 0.121, -7.82], [4.442, 4.533, -7.803], [6.702, 8.936, -6.376], [6.702, 4.468, -6.376], [2.234, 0.0, -6.376], [2.234, 4.468, -6.376], [6.702, 6.702, -4.653], [6.702, 2.234, -4.653], [2.234, 6.702, -4.653], [2.234, 2.234, -4.653], [8.936, 6.702, -2.929], [0.0, 2.234, -2.929], [4.468, 6.702, -2.929], [4.468, 2.234, -2.929], [0.0, 0.0, -1.464], [0.0, 4.468, -1.464], [4.468, 0.0, -1.464], [4.468, 4.468, -1.464], [6.702, 8.936, 0.0], [6.702, 4.468, 0.0], [2.234, 0.0, 0.0], [2.234, 4.468, 0.0], [6.702, 6.702, 1.724], [6.702, 2.234, 1.724], [2.234, 6.702, 1.724], [2.234, 2.234, 1.724], [8.936, 6.702, 3.447], [0.0, 2.234, 3.447], [4.468, 6.702, 3.447], [4.468, 2.234, 3.447], [0.0, 0.0, 4.912], [0.0, 4.468, 4.912], [4.468, 0.0, 4.912], [4.468, 4.468, 4.912], [6.702, 8.936, 6.376], [6.702, 4.468, 6.376], [2.234, 0.0, 6.376], [2.234, 4.468, 6.376], [6.719, 6.701, 8.061], [6.679, 2.227, 8.14], [2.271, 6.708, 8.14], [2.229, 2.235, 8.059], [8.918, 6.838, 9.743], [0.029, 2.078, 9.744], [4.616, 6.846, 9.975], [4.326, 2.101, 9.975], [8.937, 4.458, 10.635], [4.468, 4.474, 11.028], [6.9, 3.76, 12.41], [2.033, 5.166, 12.414], [8.938, 8.93, 12.574], [3.624, 1.71, 12.601], [5.331, 7.202, 12.604], [1.83, 0.884, 14.283], [7.12, 8.036, 14.288], [0.005, 4.457, 14.308], [4.474, 8.925, 14.314], [0.917, 7.117, 14.311], [8.029, 1.801, 14.314], [2.711, 3.513, 14.332], [6.239, 5.407, 14.334], [3.599, 6.256, 14.343], [5.35, 2.659, 14.344], [0.009, 8.924, 16.144], [0.892, 2.674, 16.192], [8.054, 6.244, 16.194], [3.573, 1.772, 16.176], [5.373, 7.143, 16.178], [1.78, 5.336, 16.181], [7.166, 3.578, 16.182], [2.688, 8.032, 16.204], [6.254, 0.886, 16.206], [4.471, 4.46, 16.229], [2.682, 3.564, 18.148], [8.052, 1.77, 18.134], [4.472, 8.924, 18.145], [0.895, 7.144, 18.136], [6.263, 5.35, 18.149], [5.372, 2.671, 18.143], [1.789, 0.882, 18.139], [7.159, 8.033, 18.138], [3.574, 6.244, 18.144], [0.006, 4.457, 18.153], [4.473, 4.456, 20.089], [0.899, 2.667, 20.09], [6.261, 0.885, 20.087], [2.684, 8.029, 20.09], [8.048, 6.245, 20.09], [5.365, 7.138, 20.093], [1.792, 5.353, 20.095], [7.154, 3.563, 20.094], [3.578, 1.779, 20.093], [0.003, 8.927, 20.095], [3.58, 6.24, 22.044], [0.011, 4.456, 22.028], [5.365, 2.67, 22.042], [1.792, 0.887, 22.031], [7.154, 8.025, 22.024], [6.26, 5.34, 22.039], [2.688, 3.569, 22.041], [8.044, 1.777, 22.032], [4.473, 8.925, 22.028], [0.901, 7.135, 22.034]]}, "structure_relaxed_in_r2scan": {"lattice_angstrom": [[8.936, 0.0, 0.0], [0.0, 8.936, 0.0], [2.099, 0.071, 39.472]], "species": ["Pd", "Pd", "Ta", "Pd", "Pd", "Ta", "Ta", "Pd", "Ta", "Ta", "Pd", "Pd", "Pd", "Pd", "Pd", "Pd", "Pd", "Pd", "Pd", "Pd", "Zn", "Te", "Te", "Cd", "Pd", "Cd", "Cd", "Cd", "Te", "Te", "Te", "Te", "Zn", "Zn", "Zn", "Zn", "Te", "Te", "Te", "Te", "Cd", "Cd", "Cd", "Cd", "Te", "Te", "Te", "Te", "Zn", "Zn", "Zn", "Zn", "Te", "Te", "Te", "Te", "Cd", "Cd", "Cd", "Cd", "Te", "Te", "Te", "Te", "Zn", "Zn", "Zn", "Zn", "Te", "Te", "Te", "Te", "Cd", "Cd", "Cd", "Cd", "Te", "Te", "Te", "Te", "Zn", "Zn", "Te", "Te", "Te", "Zn", "Zn", "Pd", "Pd", "Pd", "Pd", "Pd", "Pd", "Pd", "Pd", "Pd", "Pd", "Pd", "Ta", "Ta", "Pd", "Pd", "Pd", "Pd", "Ta", "Ta", "Ta", "Pd", "Pd", "Pd", "Pd", "Pd", "Pd", "Pd", "Pd", "Pd", "Pd", "Pd", "Pd", "Pd", "Pd", "Pd", "Ta", "Ta", "Ta", "Ta", "Ta", "Pd", "Pd", "Pd", "Pd", "Pd", "Pd", "Pd", "Pd", "Pd", "Pd"], "cartesian_positions_angstrom": [[6.836, 8.853, -15.488], [3.27, 7.087, -15.453], [0.619, 7.964, -15.464], [1.467, 1.696, -15.456], [5.101, 3.496, -15.451], [5.938, 6.146, -15.464], [7.732, 2.625, -15.46], [8.6, 5.279, -15.434], [4.126, 0.814, -15.456], [2.377, 4.377, -15.467], [4.167, 5.28, -13.634], [8.639, 0.806, -13.609], [5.963, 1.731, -13.608], [7.718, 7.071, -13.596], [1.467, 6.206, -13.603], [5.036, 7.969, -13.589], [3.282, 2.604, -13.629], [2.358, 8.86, -13.584], [0.588, 3.476, -13.584], [6.855, 4.378, -13.485], [8.661, 5.318, -11.868], [6.84, 8.906, -11.822], [2.437, 4.46, -11.586], [1.546, 1.566, -11.504], [4.182, 0.742, -11.464], [5.877, 5.956, -11.448], [2.391, 7.515, -11.141], [6.502, 3.009, -11.062], [8.926, 6.682, -9.435], [8.782, 2.234, -9.325], [4.318, 2.283, -9.28], [4.438, 6.783, -9.206], [-0.041, 0.011, -7.873], [0.051, 4.51, -7.895], [4.52, 0.13, -7.81], [4.441, 4.529, -7.802], [6.702, 8.936, -6.376], [6.702, 4.468, -6.376], [2.234, 0.0, -6.376], [2.234, 4.468, -6.376], [6.702, 6.702, -4.653], [6.702, 2.234, -4.653], [2.234, 6.702, -4.653], [2.234, 2.234, -4.653], [8.936, 6.702, -2.929], [0.0, 2.234, -2.929], [4.468, 6.702, -2.929], [4.468, 2.234, -2.929], [0.0, 0.0, -1.464], [0.0, 4.468, -1.464], [4.468, 0.0, -1.464], [4.468, 4.468, -1.464], [6.702, 8.936, 0.0], [6.702, 4.468, 0.0], [2.234, 0.0, 0.0], [2.234, 4.468, 0.0], [6.702, 6.702, 1.724], [6.702, 2.234, 1.724], [2.234, 6.702, 1.724], [2.234, 2.234, 1.724], [8.936, 6.702, 3.447], [0.0, 2.234, 3.447], [4.468, 6.702, 3.447], [4.468, 2.234, 3.447], [0.0, 0.0, 4.912], [0.0, 4.468, 4.912], [4.468, 0.0, 4.912], [4.468, 4.468, 4.912], [6.702, 8.936, 6.376], [6.702, 4.468, 6.376], [2.234, 0.0, 6.376], [2.234, 4.468, 6.376], [6.721, 6.692, 8.063], [6.692, 2.237, 8.125], [2.252, 6.699, 8.126], [2.222, 2.244, 8.064], [8.923, 6.848, 9.732], [0.019, 2.072, 9.73], [4.612, 6.851, 9.982], [4.334, 2.087, 9.982], [8.94, 4.46, 10.575], [4.465, 4.469, 11.008], [6.917, 3.743, 12.444], [2.031, 5.174, 12.438], [8.938, 8.928, 12.611], [3.629, 1.722, 12.617], [5.317, 7.198, 12.618], [1.81, 0.872, 14.307], [7.133, 8.046, 14.308], [0.003, 4.461, 14.294], [4.471, 8.927, 14.321], [0.922, 7.103, 14.321], [8.021, 1.816, 14.322], [2.693, 3.517, 14.333], [6.247, 5.402, 14.332], [3.589, 6.24, 14.355], [5.352, 2.679, 14.355], [0.004, 8.928, 16.162], [0.892, 2.672, 16.218], [8.049, 6.248, 16.218], [3.577, 1.774, 16.179], [5.364, 7.143, 16.179], [1.775, 5.331, 16.19], [7.168, 3.587, 16.189], [2.692, 8.035, 16.217], [6.247, 0.885, 16.218], [4.47, 4.459, 16.246], [2.684, 3.56, 18.145], [8.045, 1.78, 18.139], [4.473, 8.927, 18.145], [0.895, 7.14, 18.14], [6.259, 5.357, 18.147], [5.368, 2.674, 18.14], [1.788, 0.88, 18.141], [7.155, 8.037, 18.14], [3.573, 6.245, 18.141], [0.003, 4.459, 18.155], [4.471, 4.459, 20.096], [0.898, 2.669, 20.096], [6.254, 0.886, 20.094], [2.688, 8.033, 20.096], [8.044, 6.245, 20.098], [5.364, 7.138, 20.117], [1.794, 5.354, 20.12], [7.15, 3.562, 20.122], [3.578, 1.783, 20.118], [0.001, 8.926, 20.118], [3.577, 6.244, 22.053], [0.009, 4.459, 22.031], [5.364, 2.676, 22.058], [1.784, 0.89, 22.036], [7.153, 8.024, 22.035], [6.257, 5.349, 22.053], [2.685, 3.572, 22.053], [8.038, 1.771, 22.038], [4.471, 8.928, 22.035], [0.904, 7.141, 22.038]]}}], "notes_on_the_results": {"notes": ["the search could add or remove atoms at the chemical potentials given, as if from a reservoir, and the interface energy includes what that gained; had the two crystals been their only source, with pure elements left over or the alloy's proportions shifted, the same cells would give 0.96 J/m², or less if those elements reacted in turn", "along (001) this ordered alloy is a stack of pure planes, and the search tried only three of each face's four endings, so which parent compound's layer meets the contact, and a surplus of up to a plane, may come from that limit or from only a slight preference"]}, "run_times": ["structure search with the learned potential PET-MAD (137 atoms): 854 s on 16 vCPUs (AMD EPYC).", "r²SCAN relaxation in our DFT code (137 atoms): 266 s on 16 vCPUs (AMD EPYC).", "r²SCAN single point in our DFT code (137 atoms): 1,211 s on 60 vCPUs (Intel Xeon)."]}